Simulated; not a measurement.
{"series": "Permittivity and gap: perovskite KTaO₃, as a (hkl) film at +2% biaxial strain", "what_changes": "the film's plane", "about": "These values are gathered from the members' own records, and the series may have further members that aren't given here. A pair of members is compared in the methods that have both. The methods disagree on it if two put it in opposite orders, each by more than any stated margin, and it's otherwise too close to tell if one is within that margin. Signs are counted likewise. A percentage is null where the mean size is within the margin. Agreement between methods doesn't show that they're right.", "quantities": [{"methods_and_checks": ["DFT in VASP at 0 K, in small ordered cells, from structures that the learned potential PET-MAD proposed. Each functional has its own relaxations. A ferroelectric cell's permittivity is that of one frozen domain. So a dopant or strain that makes it more polar can lower it here, and yet raise it at room temperature, by bringing the Curie point nearer. No such permittivity has a check against measurements. Of the checks against measurements that bear on such cells, r²SCAN+rVV10 passed 2 and missed 3, as the members' records say. "], "members": [{"note": "Its own record lists a doubt."}, {"note": "Its own record lists a doubt.", "LDA": 9.0}, {"note": "Its own record lists a doubt.", "r²SCAN+rVV10": 7.0}]}, {"methods_and_checks": ["DFT in VASP at 0 K, in small ordered cells, from structures that the learned potential PET-MAD proposed. Each functional has its own relaxations. A ferroelectric cell's permittivity is that of one frozen domain. So a dopant or strain that makes it more polar can lower it here, and yet raise it at room temperature, by bringing the Curie point nearer. No such permittivity has a check against measurements. Of the checks against measurements that bear on such cells, r²SCAN+rVV10 passed 2 and missed 3, as the members' records say. "], "members": [{"note": "Its own record lists a doubt."}, {"note": "Its own record lists a doubt."}, {"note": "Its own record lists a doubt.", "LDA": 1.0}]}, {"quantity": "the permittivity between fields of ±1 MV/cm normal to the film", "methods_and_checks": ["DFT in VASP at 0 K, in small ordered cells, from structures that the learned potential PET-MAD proposed. Each functional has its own relaxations. Of the checks against measurements that bear on such cells, r²SCAN+rVV10 passed none and missed 1, as the members' records say."], "members": [{"note": "Its own record lists a doubt."}, {"note": "Its own record lists a doubt."}, {"note": "The field switches it in r²SCAN+rVV10 and PBEsol. Its own record lists a doubt."}]}, {"quantity": "the gap, in eV", "methods_and_checks": ["DFT in VASP at 0 K, in small ordered cells, from structures that the learned potential PET-MAD proposed. Each functional has its own relaxations, but for the hybrids and any G₀W₀, which are on the r²SCAN+rVV10 structures. Of the checks against measurements that bear on such cells, HSE06 passed 1 and missed none, as the members' records say."], "members": [{"note": "Its own record lists a doubt.", "r²SCAN+rVV10": 2.85, "PBEsol": 2.38, "LDA": 2.28, "HSE06": 3.82, "dielectric-dependent hybrid": 4.11, "G₀W₀": 4.17}, {"note": "Its own record lists a doubt.", "r²SCAN+rVV10": 2.58, "PBEsol": 2.09, "LDA": 2.07, "HSE06": 3.54, "dielectric-dependent hybrid": 3.77}, {"note": "Its own record lists a doubt.", "r²SCAN+rVV10": 2.59, "PBEsol": 2.13, "LDA": 1.95, "HSE06": 3.55, "dielectric-dependent hybrid": 3.75}]}]}